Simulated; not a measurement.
{"formula": "GaTiSe3", "space_group": "Pnma", "property": "magnetocrystalline anisotropy and orbital moments", "method": {"name": "r²SCAN with spin–orbit coupling, by second variation with a local stand-in for r²SCAN's exchange–correlation kernel in the spins' response", "program": "dft", "known_error": "Our tests hardly cover such a crystal, and so don't give its error."}, "notes": ["In the calculated order, spins are parallel out to 6.31 Å, and opposed in all of the Ti–Ti pairs at 6.45 Å and in 4/5 at 7.45 Å. The real crystal's pattern can be another.", "Orbital moments are means over a site's atoms, within atomic spheres, in second variation, and positive where parallel to the atom's spin.", "The finest k-mesh has 504 points, with 259 empty bands and a smearing of 0.05 eV.", "The anisotropy is for 0 K, and includes the dipolar energy. We haven't tested the orbital moments against measurements.", "An element's sites are numbered as they come in the structure.", "The remaining notes are on the crystal's structure and ground state.", "r²SCAN+rVV10 can choose the wrong magnetic order, or give one to a crystal that really has none."], "caution": "Some of these results are doubtful; see the notes after them.", "structure": {"cell": {"a": 10.404, "b": 3.723, "c": 12.531}, "sites": [["Ga", "4c", 0.2081, 0.25, 0.2106], ["Ti", "4c", 0.4213, 0.25, 0.9025], ["Se", "4c", 0.2551, 0.25, 0.3961], ["Se", "4c", 0.4055, 0.25, 0.1043], ["Se", "4c", 0.4303, 0.25, 0.6798]], "relaxed_in": "r²SCAN+rVV10", "starting_structure": "a calculated one from the Open Quantum Materials Database"}, "values": {"anisotropy_constant_MJ_per_m3": 0.046, "anisotropy_energy_meV_per_magnetic_atom": 0.035, "easy_axis": "b", "hard_axis": "a", "direction_is_clear_of_the_known_error": false, "orbital_moments_μB": {"spins along b": {"Ti": -0.015}, "spins along c": {"Ti": -0.013}}}, "ground_state": {"method": "r²SCAN+rVV10", "program": "dft", "energy_above_hull_meV_per_atom": 58, "magnetic_order": "antiferromagnetic"}, "notes_on_the_results": {"notes": ["These values may be far off, even in sign, since it is an insulator whose Ti has 0 of one spin's d orbitals, and none of the other's, over 80% full.", "Spin–orbit coupling is added to the collinear state by second variation. In r²SCAN the spin moments within atomic spheres are Ti ±0.71, Se2 ±0.04 μB. Without spin–orbit coupling, and on a rough k-mesh, the gap is about 0.2 eV.", "The easiest direction comes out as b. Spins along c cost 0.0347 meV per magnetic atom more, and along a, the hardest, 0.0507. The barrier between the first two is K = 0.046 MJ/m³, to within about 0.005 from the k-points and their smearing. K is less than semilocal functionals usually miss by in an insulator, so which direction is easier isn't settled.", "In meV per magnetic atom, the energy along c less that along b is made of +0.0327 from spin–orbit coupling in second variation and +0.0020 from the dipolar fields of every atom's moment, an anion's too (without a sample's shape). Half the change in each element's spin–orbit energy is Ga +0.0002, Ti +0.0070, Se +0.0244. That splits what two elements cause together equally between them, and would add up to the first part if second order were exact.", "The DFT code's own check of how the spins respond is poor here, so second variation may be far off a self-consistent result.", "The remaining notes are on the crystal's structure and ground state.", "Calculated moments can open a gap as narrow as this crystal's in one that is really a metal, as r²SCAN's do in TaSe₂, though a real gap may also be wider."]}, "run_times": {"this_property": ["r²SCAN single point with force-theorem magnetic anisotropy, 2 runs (20 atoms, 63 k-points, spin-polarised): 1.7 min and 11 min (504-point k-mesh for the non-self-consistent bands) on 16 vCPUs.", "pymatgen, Ewald sums of magnetic dipoles: 1 s on 4 vCPUs (Intel Xeon).", "Together these used 3.5 vCPU-hours."]}}